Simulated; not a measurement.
{"material": "amorphous Al₆₇Li₂₀Ti₁₃ oxide", "nominal_atomic_percent": {"Al": 28.33, "Li": 8.46, "O": 57.72, "Ti": 5.5}, "how_its_cells_were_made": "The learned potential PET-MAD-S 1.6 cooled 6 melts of about 100 atoms (starting temperature 3300 to 3700 K) at 91 to 100 K/ps, with its pressure corrected to DFT's, to 45% of their starting temperature, and then to 300 K in a few ps. VASP, in r²SCAN+rVV10 without spin, then relaxed each glass's atoms and volume at 0 K. Springs kept the hot anions from pairing. So fast a quench leaves more disorder than a real glass has, and the composition may really crystallise or unmix.", "cell": "Number 4 of 6. One cell's values scatter about the glass's.", "atoms_in_the_cell": {"Al": 29, "Li": 9, "O": 58, "Ti": 5}, "structure": {"method": "A learned potential's quench, last relaxed in r²SCAN+rVV10 by our DFT code.", "cubic_cell_side_angstrom": 10.304, "positions_angstrom": {"Al": [[7.36, 0.8, 4.11], [6.96, 0.43, 6.76], [1.12, 3.11, 5.36], [9.11, 1.95, 6.39], [1.79, 6.05, 6.08], [8.27, 3.79, 4.64], [3.97, 6.73, 3.91], [1.81, 6.69, 2.19], [2.29, 3.85, 10.18], [4.95, 2.88, 1.5], [3.69, 8.88, 0.81], [4.2, 1.2, 9.18], [4.57, 5.63, 8.85], [2.05, 9.41, 4.1], [9.88, 6.38, 3.89], [5.52, 2.68, 4.64], [9.41, 9.32, 2.79], [6.22, 8.32, 2.66], [1.48, 1.88, 8.28], [2.24, 4.28, 2.72], [6.97, 1.82, 9.18], [7.09, 4.57, 7.49], [8.76, 7.72, 0.77], [4.41, 0.38, 3.17], [4.44, 4.54, 5.95], [1.78, 6.9, 9.31], [10.04, 8.35, 5.78], [7.97, 7.81, 7.87], [9.99, 5.39, 0.73]], "Li": [[6.5, 5.24, 3.27], [1.2, 10.23, 1.35], [3.94, 1.03, 6.05], [0.31, 4.73, 8.08], [6.97, 6.36, 5.24], [2.34, 1.77, 2.36], [7.46, 0.27, 1.45], [10.14, 1.59, 3.21], [4.54, 6.25, 1.14]], "O": [[4.93, 7.33, 8.74], [3.48, 5.65, 2.6], [0.58, 1.99, 6.74], [6.31, 3.96, 1.87], [8.1, 3.59, 6.42], [2.65, 0.58, 7.7], [8.07, 1.37, 7.8], [2.9, 5.36, 9.35], [8.4, 5.41, 4.01], [8.22, 8.37, 9.51], [8.39, 0.47, 5.57], [1.3, 9.17, 5.74], [6.06, 10.02, 3.15], [0.63, 1.77, 1.42], [2.45, 7.55, 0.67], [2.13, 7.09, 7.51], [1.36, 4.87, 1.2], [8.17, 6.07, 0.6], [7.26, 3.64, 9.01], [8.14, 1.33, 0.12], [5.07, 8.04, 1.41], [2.99, 2.48, 9.17], [1.19, 5.58, 3.61], [0.19, 6.65, 5.65], [3.23, 3.32, 1.36], [0.23, 0.83, 9.15], [3.31, 10.28, 1.81], [1.49, 4.4, 6.49], [5.7, 7.13, 3.86], [0.74, 9.93, 3.13], [1.93, 2.95, 3.8], [9.45, 8.67, 7.38], [0.71, 3.29, 9.31], [4.02, 8.91, 6.78], [10.16, 6.84, 1.96], [9.31, 8.17, 4.19], [3.37, 0.11, 4.5], [7.61, 6.23, 7.28], [3.49, 5.96, 5.43], [9.09, 3.85, 0.83], [2.62, 7.86, 3.47], [9.94, 9.17, 0.8], [4.79, 2.08, 3.06], [7.22, 2.57, 3.96], [7.86, 8.43, 2.07], [8.58, 0.53, 2.88], [5.66, 0.82, 8.15], [9.75, 2.82, 4.75], [5.95, 1.02, 5.41], [4.07, 2.89, 5.71], [5.26, 4.77, 7.5], [5.55, 5.27, 10.21], [4.08, 9.74, 9.6], [0.18, 6.2, 9.52], [1.35, 8.78, 9.01], [5.42, 1.94, 0.06], [6.78, 8.98, 7.21], [5.86, 4.52, 4.89]], "Ti": [[5.14, 8.95, 8.16], [9.96, 9.43, 9.24], [7.17, 4.56, 0.4], [2.29, 9.11, 7.31], [9.79, 2.23, 0.19]]}}, "density": {"method": "The volume that VASP's r²SCAN+rVV10 gave after the learned potential's quench.", "known_error": "It was 4% from the measured density (root mean square) in 45 oxide glasses and dense films.", "g_per_cm3": 3.05}, "thermal_conductivity": {"method": "Calculated by the harmonic theory of Allen and Feldman, in r²SCAN+rVV10 without spin, by our plane-wave PAW DFT code. That relaxed the cell's atoms again at its volume, to 0.003 eV/Å, and found its force constants by perturbation theory, at 500 eV and Γ. They were interpolated to 4×4×4 wavevectors, with the long-ranged forces of the Born charges. A mode's diffusivity sums its couplings to the others by the heat flux, and we gave that sum's delta function a Gaussian's standard deviation of 1.4 meV, which is four spacings of the lower half of the modes. The modes have Bose–Einstein statistics, and the structure is frozen at every temperature. Anharmonicity, the long free paths of sound waves, any electrons' heat and a film's interfaces are left out.", "known_error": "It usually reads low, and it failed its check on films. For about 55 bulk oxide glasses at room temperature, it gave a median 0.8 of the measured value, and 0.65 to 1.1 for eight in ten. About a quarter of those were measured as diffusivities, which we multiplied by our own heat capacities. For 19 oxide and nitride films the median was 0.8 too, but that range was 0.5 to 1.6, and it predicted the changes between one laboratory's films no better than assuming none. In–Zn and In–Ga–Zn oxides read 0.45 to 0.75, and no oxide of Hf or Zr could be checked. Other temperatures are nearly unchecked, and the cold values can be much lower still, as Si₃N₄'s was at 100 K.", "at_300_k_w_per_m_k": 1.38, "along_x_y_and_z_at_300_k_w_per_m_k": [1.4, 1.36, 1.38], "by_temperature_w_per_m_k": {"100 K": 0.53, "150 K": 0.837, "200 K": 1.07, "250 K": 1.25, "300 K": 1.38, "400 K": 1.54, "500 K": 1.64, "600 K": 1.7}}, "dielectric_response": {"method": "Perturbation theory in r²SCAN+rVV10 by our DFT code, on a shifted 2×2×2 mesh, with the ions' part from the harmonic modes at Γ. One soft mode can dominate that part in a cell.", "known_error": "These weren't themselves checked against measurements. In 356 oxide cells both constants were a median 2% above those of a method in VASP, whose static constant erred by about 25% against measured oxides. That one was 1.6 to 1.8 times too high for five of nine films with much La or Zr, and only 0.4 to 0.6 of the four highest measured constants, those of Nb₂O₅, SrTa₂O₆, LaLuO₃ and a bismuth borate.", "electronic_dielectric_constant": 3.04, "static_dielectric_constant": 10.0, "mean_born_charges_e": {"Al": 2.78, "Li": 1.09, "O": -1.9, "Ti": 4.02}}, "run_times": ["r²SCAN+rVV10 relaxation, perturbation theory with a field and Allen–Feldman sums in our DFT code (101 atoms): 397 s on 16 vCPUs (AMD EPYC)."]}